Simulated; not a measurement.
{"formula": "Sc3GaO6", "space_group": "R-3", "property": "point defect", "of": {"defect": "O vacancy", "site": ["O", "18f", 0.0253, 0.2077, 0.4006]}, "method": {"name": "DD-RSH-CAM supercell at one k-point, with the atoms held where r²SCAN left them after a search in PBEsol, and corrected for its size", "program": "VASP 6.6.1, with our DFT code for the band gap and the permittivities, and pydefect 0.10.1 for the correction", "known_error": "Seven anion vacancies' levels were 0.2 eV from measured ones on average."}, "notes": ["Only the nearest neighbours are listed, so longer bonds may be left out.", "In our tests on nine oxides of Zn, Cd or main-group metals, DD-RSH-CAM's gap was always wider than the measured one, by 0.7 eV on average. So this gap may be too wide, and levels may lie nearer one edge or both than is given.", "The remaining notes are on the crystal's structure and ground state.", "The gap in r²SCAN is typically 20 to 30% too narrow, by our tests."], "caution": "Some of these results are doubtful; see the notes after them.", "values": {"host_band_gap_eV": 7.82, "stable_charges": null, "transition_levels": [{"charges": "+2/+1", "above_valence_band_eV": 4.39, "below_conduction_band_eV": 3.43}, {"charges": "+1/0", "above_valence_band_eV": 4.75, "below_conduction_band_eV": 3.07}, {"charges": "0/-2", "above_valence_band_eV": null, "below_conduction_band_eV": null}]}, "structure": {"cell": {"a": 8.773, "c": 10.228}, "sites": [["Sc", "18f", 0.0421, 0.2673, 0.2057], ["Ga", "3a", 0, 0, 0], ["Ga", "3b", 0, 0, 0.5], ["O", "18f", 0.0253, 0.2077, 0.4006], ["O", "18f", 0.0272, 0.1867, 0.8791]], "relaxed_in": "r²SCAN", "starting_structure": "a calculated one from the Alexandria database"}, "ground_state": {"method": "r²SCAN", "program": "our DFT code", "energy_above_hull_meV_per_atom": 11, "magnetic_order": "none"}, "notes_on_the_results": {"notes": ["Charges from +2 to −4 were calculated, in a supercell of 80 atoms whose images lie 10.2 Å apart. There, at one mean-value k-point, away from Γ, VASP relaxed 18 defect structures with PBEsol, and then, with r²SCAN, the best at each charge that the defect held. A relaxation stops, often at its first step in the second functional, once it is predicted to gain under 4 meV more in the first or 8 meV in the second, and that gain is counted. One that runs out of steps may have up to 50 meV left. The size correction (after Kumagai and Oba) uses a static permittivity of 12.9 to 14.4 by axis. Of two sites it is on the one that is lowest at a charge of +2, by 0.05 eV in PBEsol. Its other charges were started only there, and on another site its levels may differ.", "VASP then ran DD-RSH-CAM on seven of the defect's structures and on the perfect cell, with the atoms held. Those are the states that were stable in r²SCAN or might become so, and the hybrid hasn't tested any other charge. The valence-band top is the perfect cell's highest level, moved by r²SCAN's step from its k-point to the true top, and the gap of 7.8 eV is DD-RSH-CAM's by our DFT code. DD-RSH-CAM's share of exact exchange falls from 100% at short range to 24% at long range, which is the inverse of the crystal's electronic permittivity, and is half way between at 0.3 Å.", "The study in r²SCAN has these doubts. At a charge of −2, but for the move of the conduction-band bottom to HSE06's, electrons are bound hardly more deeply than in the perfect crystal, if at all, and may lie on the host. So that charge isn't counted. A charge more negative than −2 would be unusual for this defect, and isn't counted. Whether a charge more negative than 0 is stable isn't known, since that turns on an energy that this method can't give. The hybrid ran only on its structures, so a level beside a charge of −2 and −3 isn't settled here either.", "As the Fermi level rises through the gap, the defect's charge seems to go from +2 to +1, then 0, then −2, then −3, then −4. (+2/+1) lies 4.39 eV above the valence-band top and 3.43 eV below the conduction-band bottom. (+1/0) lies 4.75 eV above the valence-band top and 3.07 eV below the conduction-band bottom. (0/−2) isn't settled, and came out 6.53 eV above the valence-band top and 1.30 eV below the conduction-band bottom. It takes more than one electron at once, but there the charge −1 lies 0.09 eV higher, so near that a negative U isn't shown. (−2/−3) isn't settled, and came out 6.91 eV above the valence-band top and 0.91 eV below the conduction-band bottom. (−3/−4) isn't settled, and came out 7.09 eV above the valence-band top and 0.73 eV below the conduction-band bottom.", "Counting from the valence-band top, the study from r²SCAN's energies, in HSE06's gap of 6.3 eV, has (+2/+1) at 3.39 eV; (+1/0) at 3.59 eV; (0/−2) at 5.31 eV; (−2/−3) at 5.66 eV; (−3/−4) at 5.87 eV. That puts (+2/+1) 2.87 eV, (+1/0) 2.68 eV, (0/−2) 0.95 eV, (−2/−3) 0.60 eV and (−3/−4) 0.39 eV below HSE06's conduction-band bottom. Not all of that study's levels are settled.", "At a charge of +2, its nearest Ga (at first 2.00 Å away) moves about 0.25 Å outwards, and its 3 nearest Sc (at first 2.05 to 2.18 Å away) move about 0.25 Å outwards. At a charge of +1, with one unpaired electron and 57% of the atoms' spin on three Sc and one Ga, its nearest Ga (at first 2.00 Å away) moves about 0.05 Å outwards, and its 3 nearest Sc (at first 2.05 to 2.18 Å away) move about 0.1 Å outwards. At a charge of 0, its nearest Ga (at first 2.00 Å away) moves about 0.5 Å inwards, and its 3 nearest Sc (at first 2.05 to 2.18 Å away) move about 0.1 Å outwards. At a charge of −2, one Ga atom nearby moves 1.2 Å, and then has 2 O at 1.98 Å. At a charge of −3, with one unpaired electron and 31% of the atoms' spin on one Sc, one Ga atom nearby moves 1.2 Å, and then has 2 O at 2.04 Å.", "At a charge of −3 or −4 the defect has more electrons than its kind usually holds. The extra electrons may be trapped on the host's atoms beside it, and no run shows whether they would be lower if trapped far away.", "The remaining notes are on the crystal's structure and ground state.", "Learned potentials relaxed some other structures of this formula and put them higher, and DFT didn't calculate them, so one may still be lower."]}, "run_times": {"this_property": ["Our DFT code, r²SCAN DFPT permittivity and Born charges with their ground state (20 atoms, 54 k-points, further k-points of its own for the field's response): 3 s on one H100 GPU.", "Our DFT code, RPA@r²SCAN dielectric matrix at one q-point with its ground state (20 atoms, 4 k-points, 948 empty bands, 150 eV screening cutoff): 20 s on 16 vCPUs (AMD EPYC).", "Our DFT code, DD-RSH-CAM single point (20 atoms, 3×3×3 k-mesh): 47 s on 16 vCPUs (AMD EPYC).", "Our DFT code, DD-RSH-CAM's screened stand-in single point with band energies (20 atoms, 3×3×3 k-mesh, bands at 4 k-points): 1.7 min on 16 vCPUs (AMD EPYC).", "Our DFT code, r²SCAN single point (20 atoms, 54 k-points): 9 s on 4 vCPUs (Intel Xeon Platinum 8259CL).", "Our DFT code, HSE06 single point with band energies (20 atoms, 3×3×3 k-mesh, bands at 4 k-points): 95 s on 16 vCPUs (Intel Xeon).", "Our DFT code, r²SCAN single point with band energies (20 atoms, 81 k-points, bands at 4 k-points): 8 s on 4 vCPUs (Intel Xeon 6975P-C).", "Our DFT code, r²SCAN DFPT Γ-point phonons, permittivity and Born charges with their ground state (20 atoms, 54 k-points, further k-points of its own for the field's response): 75 s on 4 vCPUs (AMD EPYC 9R45).", "pydefect, finite-size charge corrections, 27 runs: 2 to 3 s each on 4 vCPUs (Intel Xeon), summing to 60 s.", "Its runs, timed or not, include those on the perfect crystal, and the semilocal search for the defect's structures."]}}